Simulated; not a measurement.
{"formula": "Ca2Mn2O5", "space_group": "Pbam", "property": "band gap and magnetic moments under pressure", "method": {"name": "r²SCAN+U (U = 1.7 eV on Mn), from cells of slightly less and more volume with the shape and atoms relaxed, at 0 K", "program": "dft", "known_error": "In our tests of r²SCAN on nine mostly stiff crystals without moments, the gap's dE/d ln V was on average 1.0 eV from the measured one and its dE/dP 7 meV per GPa, though a soft crystal's error per GPa can be many times that, and those tests say nothing of a magnet's slopes."}, "notes": ["The remaining notes are on the crystal's structure and ground state.", "In our tests on oxides, the gap in r²SCAN with a U missed measured ones by 0.5 eV on average, and was about as often too wide as too narrow.", "r²SCAN+U can choose the wrong magnetic order, or give one to a crystal that really has none."], "structure": {"cell": {"a": 5.408, "b": 10.118, "c": 3.767}, "sites": [["Ca", "4g", 0.1818, 0.1368, 0], ["Mn", "4h", 0.2138, 0.3851, 0.5], ["O", "2b", 0, 0, 0.5], ["O", "4g", 0.2112, 0.3974, 0], ["O", "4h", 0.0808, 0.7109, 0.5]], "relaxed_in": "r²SCAN+U (U = 1.7 eV on Mn)", "starting_structure": "a calculated one from the Materials Project"}, "values": {"gap_slope_with_pressure_meV_per_GPa": 15.3, "gap_slope_with_log_volume_eV": -1.83, "least_direct_gap_slope_with_log_volume_eV": -1.97, "log_moment_slope_with_log_volume": 0.23, "hydrostatic_bulk_modulus_GPa": 119}, "ground_state": {"method": "r²SCAN+U", "program": "dft", "energy_above_hull_meV_per_atom": 33, "band_gap_eV": 2.2, "magnetic_order": "antiferromagnetic"}, "notes_on_the_results": {"notes": ["With 2% less and more volume (steps of 0.02 in ln V), and the shape and atoms relaxed, in the same magnetic order, the pressure changes by +2.48 and −2.30 GPa, which is a bulk modulus of 119 GPa. Each 1% of volume changes a by 0.33%, b by 0.46% and c by 0.21%.", "The r²SCAN+U gap changes by +37 meV when squeezed and by −36 meV when stretched, so dE/d ln V is −1.83 eV and dE/dP is 15.3 meV per GPa.", "The least direct gap changes by +40 meV when squeezed and by −39 meV when stretched, so its dE/d ln V is −1.97 eV and its dE/dP is 16.5 meV per GPa.", "The integral of the spin density's size, which is 0.88 μB per atom, changes by −0.47% when squeezed and by +0.46% when stretched, so d ln m/d ln V is 0.23."]}, "run_times": {"this_property": ["r²SCAN+U relaxation in a fixed cell, 6 runs (36 atoms, 96 k-points, spin-polarised): from 31 s (2 steps) to 60 s (5 steps) on 16 vCPUs (AMD EPYC), summing to 4.5 min.", "r²SCAN+U single point with band energies, 3 runs (36 atoms, 96 k-points, bands at 31 k-points, spin-polarised): 22 to 37 s each on 16 vCPUs (AMD EPYC), summing to 90 s.", "Together these used 96 vCPU-minutes."]}}